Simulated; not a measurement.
{"formula": "In3AlAs4", "space_group": "P-43m", "property": "a dopant's or impurity's charge states, levels and formation energy", "of": {"defect": "Pb on In's site"}, "series": ["Guests on In's site in In3AlAs4 (P-43m)", "Pb on In's site in different crystals"], "results": {"r²SCAN+rVV10": {"method": {"name": "r²SCAN+rVV10 supercell at one k-point, searched from several starting structures in PBEsol, corrected for its size, and set against HSE06's band edges, with the energies of the states that are stable or nearly so from a larger supercell of 96 atoms at four k-points", "program": "VASP 6.6.1 for the supercells and the alignment of the band edges, and our DFT code for the host's permittivities, gap in HSE06 and competing phases, with our own scripts for the search, the relaxations and the size correction", "known_error": "As it's run here, 16 levels of single donors were 0.12 eV from measured ones on average, or 39% of their mean depth. It gave no value for 4 more, which may be the harder ones. The tests of the method as it's run here weren't blind: the calculation, and our rules for which values count, were refined after results on those cases had been seen, though nothing was fitted to them. With earlier builds and no larger supercell, a blind test missed our pass mark on 20 donors, whose depths were 0.15 eV from measured ones on average (75% of the mean depth). Formation energies were checked only for 8 interstitial 3d metals in Si, and were 0.43 eV (16%) from measured ones on average, and mostly too low.", "formation_energies": "They are VASP's, all raised by 0.01 eV, which is our DFT code's difference from it on single points at a charge of +1, each with its own elements. That is because VASP's PAW files here are lighter."}, "values": {"host_band_gap_in_HSE06_eV": 1.04, "stable_charges": [1, 0], "transition_levels": [{"charges": "+1/0", "rests_on": "a hydrogen-like model with r²SCAN's band mass", "above_valence_band_eV": 1.03, "below_conduction_band_eV": 0.0, "kind": "shallow donor"}], "formation_energy_with_fermi_level_at_valence_band_top_eV": {"+1": -0.04, "0": 1.0}, "formation_energy_with_fermi_level_in_mid_gap_eV": 0.48, "growth_for_these_energies": {"favours_the_defect": "most", "chemical_potentials_from_elements_at_0_K_eV": {"Pb": -0.17, "In": -0.72}, "in_equilibrium_with": ["the phases into which the crystal would decompose, in its place", "elemental As", "solid Pb₃As₂ from Alexandria", "solid InAs from the Materials Project"]}}, "bader_charges": {"method": "Bader's partition of r²SCAN+rVV10's density in our DFT code, on VASP's structures and spins, in units of e. They are usually much smaller than formal charges.", "by_the_cell's_charge": {"+1": {"guest": 0.62, "atom_that_it_replaces": 0.84, "nearest_neighbours": [{"element": "As", "count": 4, "mean_charge": -1.0, "in_the_perfect_crystal": -1.15}]}}}, "second_code": {"method": "Our DFT code repeated the stable states in r²SCAN+rVV10 as single points on VASP's structures and spins, with its own PAW files and its own energies of the elements. It then searched each for a lower electronic state, with the spin free and the atoms held. The structures, the band edges, any change in a larger supercell and any hydrogen-like estimate are taken from the first calculation, so those aren't checked.", "formation_energy_from_the_elements_in_mid_gap": {"VASP_eV": 1.03, "dft_eV": 1.04, "difference_as_percent": 0.7}, "search_by_charge": {"+1": "It found no state more than 0.05 eV lower."}}}, "HSE06": {"method": {"name": "HSE06 supercell at one k-point, with the atoms relaxed from where r²SCAN+rVV10 left them after a search in PBEsol, and corrected for its size, with r²SCAN+rVV10's changes of energy in a larger supercell of 96 atoms at four k-points", "program": "Our DFT code, after the semilocal runs in VASP 6.6.1, with our own scripts for the search, the relaxations and the size correction", "known_error": "As it's run here, 19 levels of single donors were 0.10 eV from measured ones on average, or 32% of their mean depth. It gave no value for 1 more, which may be the harder ones. The tests of the method as it's run here weren't blind: the calculation, and our rules for which values count, were refined after results on those cases had been seen, though nothing was fitted to them. With an earlier build of VASP, no larger supercell and the atoms held, a blind test missed our pass mark on 20 donors, whose depths were 0.13 eV from measured ones on average (59% of the mean depth)."}, "values": {"host_band_gap_eV": 1.04, "stable_charges": [1, 0], "transition_levels": [{"charges": "+1/0", "rests_on": "a hydrogen-like model with r²SCAN's band mass", "above_valence_band_eV": 1.04, "below_conduction_band_eV": 0.0, "kind": "shallow donor"}]}}, "DD-RSH-CAM": {"method": {"name": "DD-RSH-CAM supercell at one k-point, with the atoms relaxed from where r²SCAN+rVV10 left them after a search in PBEsol, and corrected for its size, with r²SCAN+rVV10's changes of energy in a larger supercell of 96 atoms at four k-points", "program": "Our DFT code, after the semilocal runs in VASP 6.6.1, with our own scripts for the search, the relaxations and the size correction", "known_error": "As it's run here, 20 levels of single donors were 0.15 eV from measured ones on average, or 50% of their mean depth, and mostly too deep. The tests of the method as it's run here weren't blind: the calculation, and our rules for which values count, were refined after results on those cases had been seen, though nothing was fitted to them. With an earlier build of VASP, no larger supercell and the atoms held, a blind test missed our pass mark on 17 donors, whose depths were 0.19 eV from measured ones on average (79% of the mean depth)."}, "values": {"host_band_gap_eV": 1.15, "stable_charges": [1, 0], "transition_levels": [{"charges": "+1/0", "rests_on": "a hydrogen-like model with r²SCAN's band mass", "above_valence_band_eV": 1.15, "below_conduction_band_eV": 0.0, "kind": "shallow donor"}]}}}, "agreement": "The functionals r²SCAN+rVV10, HSE06 and DD-RSH-CAM agree that this defect can turn positive (a donor level), and that it is stable at a charge of +1 and 0. A level counts here however deep it is, and needn't dope the crystal. The one level that can be compared is (+1/0): r²SCAN+rVV10, HSE06 and DD-RSH-CAM make it shallow by the same hydrogen-like model, and differ by 1% of the gap. These results aren't independent: the hybrids start from r²SCAN+rVV10's structures and spins, or from each other's, and try no other charge, and r²SCAN+rVV10 takes HSE06's band edges.", "formation_energy_from_the_elements_in_mid_gap": {"about": "The guest comes from its element at 0 K, and any atom that it replaces returns to its own, so no compound limits their chemical potentials. The Fermi level is in the middle of HSE06's gap, and each method has its own lowest charge there. The elements have r²SCAN's structures and magnetic orders in each method, but for weak moments and moves worth under 0.05 eV, and any change that r²SCAN found in a larger supercell is added in each. Unless it's noted otherwise, the r²SCAN and rev-vdW-DF2 values are VASP's, shifted by our DFT code's difference from it on single points in r²SCAN. The HSE06 value comes from the same code and supercells as its levels, with no dispersion forces. The rev-vdW-DF2 value comes from single points in VASP on r²SCAN's structures and spins, at each charge within 0.5 eV of the lowest in r²SCAN. HSE06's and rev-vdW-DF2's formation energies haven't been checked against measurements.", "r²SCAN+rVV10": {"program": "VASP, shifted towards our DFT code", "charge": 1, "energy_eV": 1.04}, "HSE06": {"program": "our DFT code", "charge": 1, "energy_eV": 1.02, "by_charge_with_fermi_level_at_valence_band_top_eV": {"+1": 0.51}}, "rev-vdW-DF2": {"program": "VASP, shifted towards our DFT code", "charge": 1, "energy_eV": 0.93}, "agreement": {"on_the_sign": "they agree", "spread_eV": 0.11, "spread_as_percent_of_the_mean_size": 11}}, "explaining_quantities": {"about": "These are for the first supercell, and the charges that came out stable, except those whose energy is only an estimate. Each functional relaxes from the last one's structure, and stops once it's predicted to gain under 8 meV more (16 in r²SCAN, after its first step), so distances may be a few hundredths of an Å off its own minimum, or still the last one's. One k-point can split bonds that should be equal, by as much as 6% for a soft centre in a narrow gap, and so a splitting of that size doesn't show a real distortion. A guest's move off its site may be false too. Orbitals are Kohn–Sham ones at the supercell's one k-point, which misses the band edges, and count from that functional's own valence-band top with no correction for the cell's charge, so they aren't transition levels. The nearest atoms needn't all be bonded.", "host_band_edges_on_r²SCAN+rVV10's_structure_with_the_mean_potentials_aligned": {"r²SCAN+rVV10": {"valence_band_top_eV": 0.0, "conduction_band_bottom_eV": 0.74}, "HSE06": {"valence_band_top_eV": -0.17, "conduction_band_bottom_eV": 0.87}}, "host_static_permittivity_in_r²SCAN_principal_values": [13.6, 13.6, 13.6], "r²SCAN+rVV10": {"moments_and_shares": "within VASP's atomic spheres", "nearest_atoms_of_the_replaced_atom_Å": {"As": [2.62, 2.62, 2.62, 2.63]}, "by_charge": {"+1": {"no_atom_moved_in_this_functional": true, "nearest_atoms_Å": {"As": [2.69, 2.69, 2.69, 2.7]}, "guest_off_its_site_Å": 0.0, "largest_move_of_a_host_atom_Å": 0.08, "the_cell's_moment_μB": 0, "highest_filled_orbital": {"eV": -0.53, "percent_on_the_guest": 1}, "lowest_empty_orbital": {"eV": 1.14, "percent_on_the_guest": 23}}}}, "HSE06": {"moments_and_shares": "Hirshfeld's and Voronoi's, in our DFT code", "nearest_atoms_of_the_replaced_atom_Å": {"As": [2.62, 2.62, 2.62, 2.63]}, "by_charge": {"+1": {"no_atom_moved_in_this_functional": true, "nearest_atoms_Å": {"As": [2.69, 2.69, 2.69, 2.7]}, "guest_off_its_site_Å": 0.0, "largest_move_of_a_host_atom_Å": 0.08, "the_cell's_moment_μB": 0, "highest_filled_orbital": {"eV": -0.58, "percent_on_the_guest": 1}, "lowest_empty_orbital": {"eV": 1.53, "percent_on_the_guest": 14}}}}, "DD-RSH-CAM": {"moments_and_shares": "Hirshfeld's and Voronoi's, in our DFT code", "nearest_atoms_of_the_replaced_atom_Å": {"As": [2.62, 2.62, 2.62, 2.63]}, "by_charge": {"+1": {"no_atom_moved_in_this_functional": true, "nearest_atoms_Å": {"As": [2.69, 2.69, 2.69, 2.7]}, "guest_off_its_site_Å": 0.0, "largest_move_of_a_host_atom_Å": 0.08, "the_cell's_moment_μB": 0, "highest_filled_orbital": {"eV": -0.57, "percent_on_the_guest": 1}, "lowest_empty_orbital": {"eV": 1.64, "percent_on_the_guest": 14}}}}}, "structure": {"host": {"relaxed_in": "r²SCAN+rVV10", "relaxed_by": "our DFT code", "cell": {"a": 5.973}, "sites": [["In", "3c", 0, 0.5, 0.5], ["Al", "1a", 0, 0, 0], ["As", "4e", 0.2392, 0.2392, 0.2392]], "starting_structure": "an ordered model of a disordered alloy, made by putting other elements into a structure from the Materials Project or the Crystallography Open Database and relaxing it with the learned potential PET-OMat"}, "defect_in_r²SCAN+rVV10": {"supercell_vectors_Å": [[-5.973, -5.973, 5.973], [-5.973, 5.973, 5.973], [-5.973, 0.0, -11.945]], "the_16_nearest_atoms_from_the_guest_by_charge_Å": {"+1": [["As", -1.48, 1.59, -1.59], ["As", 1.49, -1.59, -1.59], ["As", 1.48, 1.6, 1.59], ["As", -1.49, -1.58, 1.6], ["Al", -0.03, -2.99, -2.99], ["Al", 0.03, -2.99, 2.99], ["Al", 0.02, 3.0, -3.0], ["In", -3.01, -3.0, -0.03], ["Al", -0.02, 3.0, 3.0], ["In", 3.01, -2.99, 0.04], ["In", 3.01, 0.04, -3.01], ["In", 3.01, -0.03, 3.01], ["In", -3.02, -0.03, -3.0], ["In", -3.01, 0.04, 3.01], ["In", -3.02, 3.01, 0.03], ["In", 3.02, 3.01, -0.03]]}}}, "notes": {"on all the methods": ["Charges from +1 to −1 were calculated, in a supercell of 48 atoms whose images lie 10.3 Å apart. There, at one mean-value k-point, away from Γ, VASP relaxed 22 defect structures with PBEsol, and then, with r²SCAN+rVV10, the best at each charge that the defect held. A relaxation stops, often at its first step in the second functional, once it is predicted to gain under 4 meV more in the first or 8 meV in the second (16 after its first step), and that gain is counted. One that runs out of steps may have up to 50 meV left. The size correction (after Kumagai and Oba) uses a static permittivity of 13.6. Of the structures in PBEsol, 12 began from random distortions, at charges of +1, 0 and −1. Where PBEsol left other forms near the best there, the lowest few were relaxed in r²SCAN+rVV10 too. That stage found no clearly lower state that is counted.", "At a charge of +1, it has 4 As at 2.69 Å, where In had 4 As at 2.63 Å.", "Spin–orbit coupling is left out, and could move a level in the 6p shell of Pb by half an eV or more, though hardly one in its 6s shell.", "Only the nearest neighbours are listed, so longer bonds may be left out.", "Every value leaves out spin–orbit coupling, which in r²SCAN+rVV10 narrows the host's gap by 0.10 eV (14%).", "The host was relaxed with its symmetry kept. On a coarser k-mesh that both codes took, VASP's gap with the supercell's PAW files differs from our DFT code's in HSE06 by −0.013 eV (−1.3%), and in DD-RSH-CAM by −0.074 eV (−6.4%). The conduction-band bottom is set by our DFT code's gap, so depths below it from VASP's cells would change by as much against VASP's own.", "DD-RSH-CAM's share of exact exchange comes from the electronic permittivity in r²SCAN, and wasn't made self-consistent. Fitted to the screening in the random-phase approximation on r²SCAN's bands, its inverse range is 1.17 Å⁻¹.", "The search can still miss a lower structure. In 91 settled defects of a random sample, twelve further random starting structures at each charge that they held lowered the least energy at some Fermi level by over 0.1 eV in 11, in r²SCAN's first supercell. The median of those falls was 0.4 eV (17% of the gap), and the largest 1.9 eV. Counting unstable charges too, 27 of 424 states fell by over 0.1 eV. This record's values include no such further random structures.", "To scale any error here, 0.1 eV is 9.6% of this crystal's gap in HSE06. The tests and other runs of ours that the methods' notes cite mostly used earlier builds of the programs."], "on r²SCAN+rVV10": ["Aligned by the mean electrostatic potential, HSE06's valence-band top lies 0.17 eV below r²SCAN+rVV10's, and its conduction-band bottom 0.13 eV above r²SCAN+rVV10's, whose gap is 0.74 eV with the supercell's settings. Unless it is said below, a deep level stays put while those edges move, so its depth changes by that edge's shift.", "With r²SCAN+rVV10, VASP also relaxed the states that are stable or nearly so in a larger supercell, of 96 atoms whose images lie 14.6 Å apart, and corrected them likewise. That changed their energies by 0.00 eV at +1 and −0.03 eV at 0. In that cell they and the perfect crystal were last relaxed with four k-points in place of one, which by itself changed their energies by up to 0.02 eV. The results include those changes, while the structures are the first cell's. Any other charge takes the change of the nearest one that was repeated. Counting from the valence-band top, the first cell alone gave (+1/0) shallow, under 0.01 eV from the conduction-band bottom by a hydrogen-like model.", "The level (+1/0) is shallow: no deeper state of its electron was found by a search that began in PBEsol, and a hydrogen-like model with a calculated band mass of 0.076 free-electron masses binds it by under 0.01 eV.", "These energies put the crystal 8 meV per atom above its competing phases of other formulas, which is within the functional's error, so it is taken as level with them, which narrows the chemical potentials' range or fixes them.", "With the Fermi level at the valence-band top, the formation energy is 2.49 eV at a charge of −1. By these runs that charge is never stable, and in a larger cell the defect may not keep it.", "With the Fermi level less than 0.04 eV above the valence-band top its energy is below zero, so it would form until it had pushed the Fermi level back.", "The chemical potentials rest on energies at 0 K in r²SCAN+rVV10, by our DFT code, of the elements, the host and any competing phases, each relaxed within its symmetry and searched for lower magnetic states in small cells. Those phases were picked from lists of known and predicted crystals by earlier calculations and learned potentials' estimates, so one may have been missed. Unmeasured cells that seem to be only the host with a little of the guest weren't counted.", "The potentials depend on a compound of which our lists have no measured structure. If it isn't really so stable, the defect would usually cost less."], "on HSE06": ["Our DFT code then relaxed the perfect cell and three of the defect's structures in HSE06, on the same lattice but without dispersion forces. The perfect cell's atoms hardly moved. The valence-band top and the gap of 1.04 eV are HSE06's by our DFT code for the crystal's own cell, whose atoms were relaxed likewise, but on a k-mesh and with its symmetry kept. That hardly changed the gap.", "At each structure's end our DFT code searched for a lower electronic state, with the net spin free. The atoms were held in that search, so it can miss a state that is lower only once they have moved. For the states that count it found none more than 0.03 eV lower.", "With r²SCAN+rVV10, VASP also relaxed the states that are stable or nearly so in a larger supercell, of 96 atoms whose images lie 14.6 Å apart, and corrected them likewise. That changed their energies by 0.00 eV at +1 and −0.03 eV at 0. In that cell they and the perfect crystal were last relaxed with four k-points in place of one, which by itself changed their energies by up to 0.02 eV. HSE06 wasn't run in that cell, and its energies at those charges are given the same changes. Any other charge takes the change of the nearest one that was repeated.", "As the Fermi level rises through the gap, the defect's charge goes from +1 to 0. (+1/0) is shallow: no deeper state of its electron was found, and a hydrogen-like model with a calculated band mass of 0.076 free-electron masses binds it by under 0.01 eV. No negative state was found to be stable in the gap (though the crossing (+1/−1) lies only 0.30 eV inside the conduction band).", "Counting from the valence-band top, the study from r²SCAN+rVV10's energies, in the same gap, has (+1/0) shallow, under 0.01 eV from the conduction-band bottom by a hydrogen-like model.", "The defect's own relaxation in HSE06 gained 0.00 eV at +1, 0.00 eV at 0 and 0.01 eV at −1.", "A shallow level's depth isn't the hybrid's own, since the model takes the mass and permittivity that the study in r²SCAN used."], "on DD-RSH-CAM": ["Our DFT code then relaxed the perfect cell and three of the defect's structures in DD-RSH-CAM, on the same lattice but without dispersion forces. The perfect cell's atoms hardly moved. The valence-band top and the gap of 1.15 eV are DD-RSH-CAM's by our DFT code for the crystal's own cell, whose atoms were relaxed likewise, but on a k-mesh and with its symmetry kept. That hardly changed the gap. DD-RSH-CAM's share of exact exchange falls from 100% at short range to 9% at long range, which is the inverse of the crystal's electronic permittivity, and is half way between at 0.4 Å.", "At each structure's end our DFT code searched for a lower electronic state, with the net spin free. The atoms were held in that search, so it can miss a state that is lower only once they have moved. For the states that count it found none more than 0.03 eV lower.", "With r²SCAN+rVV10, VASP also relaxed the states that are stable or nearly so in a larger supercell, of 96 atoms whose images lie 14.6 Å apart, and corrected them likewise. That changed their energies by 0.00 eV at +1 and −0.03 eV at 0. In that cell they and the perfect crystal were last relaxed with four k-points in place of one, which by itself changed their energies by up to 0.02 eV. DD-RSH-CAM wasn't run in that cell, and its energies at those charges are given the same changes. Any other charge takes the change of the nearest one that was repeated.", "As the Fermi level rises through the gap, the defect's charge goes from +1 to 0. (+1/0) is shallow: no deeper state of its electron was found, and a hydrogen-like model with a calculated band mass of 0.076 free-electron masses binds it by under 0.01 eV. No negative state was found to be stable in the gap (though the crossing (+1/−1) lies only 0.26 eV inside the conduction band).", "Counting from the valence-band top, the study from r²SCAN+rVV10's energies, in HSE06's gap of 1.0 eV, has (+1/0) shallow, under 0.01 eV from the conduction-band bottom by a hydrogen-like model.", "The defect's own relaxation in DD-RSH-CAM gained 0.00 eV at +1, 0.00 eV at 0 and 0.01 eV at −1.", "A shallow level's depth isn't the hybrid's own, since the model takes the mass and permittivity that the study in r²SCAN used."]}, "run_times": ["HSE06 single point, with a search for lower states, in our DFT code (48 atoms): 138 s on 8 vCPUs (AMD EPYC).", "HSE06 relaxation, with a search for lower states, in our DFT code, 4 runs (48 atoms): 60 to 545 s each on 8 vCPUs (AMD EPYC, Intel Xeon).", "HSE06 band edges of the host in our DFT code (8 atoms): 7 s on 16 vCPUs (AMD EPYC).", "HSE06 relaxation of the host's own cell in our DFT code (8 atoms): 22 s on 8 vCPUs (Intel Xeon).", "HSE06 band edges of the host in our DFT code (8 atoms): 18 s on 8 vCPUs (AMD EPYC).", "DD-RSH-CAM single point, with a search for lower states, in our DFT code (48 atoms): 179 s on 8 vCPUs (AMD EPYC).", "DD-RSH-CAM relaxation, with a search for lower states, in our DFT code, 4 runs (48 atoms): 82 to 552 s each on 8 vCPUs (AMD EPYC, Intel Xeon).", "DD-RSH-CAM band edges of the host in our DFT code (8 atoms): 8 s on 16 vCPUs (AMD EPYC).", "DD-RSH-CAM relaxation of the host's own cell in our DFT code (8 atoms): 57 s on 8 vCPUs (Intel Xeon).", "DD-RSH-CAM band edges of the host in our DFT code (8 atoms): 63 s on 8 vCPUs (Intel Xeon).", "HSE06 single point of a reference in our DFT code, 2 runs (1 atoms): 15 s each on 8 vCPUs (AMD EPYC).", "r²SCAN+rVV10 single point, with a search for lower states, in our DFT code, 2 runs (48 atoms): 31 to 82 s each on 8 vCPUs (AMD EPYC, Intel Xeon).", "r²SCAN+rVV10 single point of a reference in our DFT code, 2 runs (1 atoms): 3 s each on 8 vCPUs (AMD EPYC)."]}